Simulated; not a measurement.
{"formula": "BaYMn2O5", "space_group": "P4/mmm", "property": "Bader charges", "method": {"name": "r²SCAN+U (U = 1.7 eV on Mn), with Bader's analysis of the density", "program": "our DFT code", "known_error": "In our tests on over 100 crystals, our DFT code's and VASP's mean charges of an element differed by 0.01 e in the median, and by about 0.3 e at most, in perchlorates, where our DFT code's match a calculation with all the electrons."}, "notes": ["A Bader charge is not an oxidation state: in a salt it's usually smaller, and in an alloy it also counts how the atoms share the space.", "Our own script averages the atoms' charges, and gives any maximum of the density on a bond between two like atoms of a non-metal or metalloid to those atoms.", "Electrons between the atoms, as in an electride, count as an atom's unless the density has a maximum there.", "The remaining notes are on the crystal's structure and ground state.", "A measured crystal that otherwise matches it is reported with a distortion to a lower symmetry, which the calculated one lacks.", "r²SCAN+U can choose the wrong magnetic order, or give one to a crystal that really has none."], "caution": "The crystal's structure or ground state is in some doubt; see the notes after the results.", "structure": {"cell": {"a": 3.933, "c": 7.602}, "sites": [["Ba", "1a", 0, 0, 0], ["Y", "1b", 0, 0, 0.5], ["Mn", "2h", 0.5, 0.5, 0.268], ["O", "1c", 0.5, 0.5, 0], ["O", "4i", 0, 0.5, 0.3154]], "relaxed_in": "r²SCAN+U (U = 1.7 eV on Mn)", "starting_structure": "a calculated one from the Materials Project"}, "values": {"mean_charges_e": {"Ba": 1.56, "Y": 2.24, "Mn": 1.58, "O": -1.39}, "mean_basin_volumes_Å3": {"Ba": 22.2, "Y": 12.1, "Mn": 9.4, "O": 12.9}}, "ground_state": {"method": "r²SCAN+U", "program": "our DFT code", "energy_above_hull_meV_per_atom": 0, "magnetic_order": "antiferromagnetic", "kind_of_order_is_decided_in_this_method": false}, "notes_on_the_results": {"notes": ["The remaining notes are on the crystal's structure and ground state.", "The Mn ions lie on a symmetry axis and, by a rough count from the net moment, may have their d level partly filled, and no run started from a Jahn–Teller distortion that alternates from ion to ion. So r²SCAN+U could have missed a gap that needs such a distortion, or an order of the orbitals or charges.", "The crystal comes out as a metal with its U, which suits insulators: a U favours moments, and an order of charges or orbitals that would open a gap can be missed."]}, "run_times": {"this_property": ["Our DFT code, r²SCAN+U single point with Bader charges (9 atoms, 810 k-points, spin-polarised): 42 s on 4 vCPUs (AMD EPYC)."]}}